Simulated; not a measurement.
{"formula": "HoTmAg2Te4", "space_group": "Cmm2", "property": "refractive index and optical absorption", "method": {"name": "r²SCAN+rVV10 by independent particles, moved to HSE06's gap, without excitons, local fields, phonons or spin–orbit coupling", "program": "our DFT code", "known_error": "We have no test with 4f electrons held in the core, and in our tests on 54 other crystals with direct gaps over 1.2 eV, it missed the refractive index measured below the gap by 3% on average."}, "notes": ["If p, d or f levels of Te form a band edge, spin–orbit coupling mixes them, which can brighten a weak or forbidden transition, though not one that parity forbids, and can shrink the spread between polarisations. The 4f electrons of Ho and Tm are held in the core, so every transition from or to them is missing, and the real crystal can absorb light below these onsets.", "The onsets share the error of HSE06's gap. In our tests on 80 compounds of Cu or Ag, HSE06 missed the measured gap by 0.35 eV on average, and was usually too narrow.", "Coordinates of k are in the reciprocal axes of the conventional cell.", "The remaining notes are on the crystal's structure and ground state.", "Ho and Tm are calculated as trivalent, with their 4f electrons held in the core, so those moments and levels are left out. Their PAW files are pslibrary's, regenerated with an added f projector that was set by agreement with VASP.", "Tm's empty 4f level may really lie below the conduction band, and narrow the gap.", "r²SCAN+rVV10 puts Cu's and Ag's filled d levels too high, so such a compound's gap is typically 0.6 to 1.1 eV too narrow, and can close.", "The ground state's values with spin–orbit coupling are our DFT code's without it, plus the changes that VASP finds in r²SCAN, since our DFT code can't add it with our PAW files that hold 4f electrons in the core."], "caution": "Some of these results are doubtful; see the notes after them.", "structure": {"cell": {"a": 9.976, "b": 9.983, "c": 4.587}, "sites": [["Ag", "4c", 0.25, 0.25, 0], ["Ho", "2a", 0, 0, 0.1952], ["Tm", "2b", 0, 0.5, 0.8013], ["Te", "4d", 0.2986, 0, 0.2887], ["Te", "4e", 0, 0.2038, 0.7081]], "relaxed_in": "r²SCAN+rVV10", "starting_structure": "a calculated one from the Open Quantum Materials Database"}, "values": {"refractive_index_at_long_wavelengths": 3.09, "electronic_permittivity": 9.52, "refractive_index_at_589_nm": 3.74, "refractive_index_at_589_nm_by_polarisation": {"along a": 3.76, "along b": 3.76, "along c": 3.7}, "birefringence_at_long_wavelengths": 0.088, "birefringence_at_589_nm": 0.066, "abbe_number": null, "onset_of_direct_absorption_at_1_per_μm_eV": 1.93, "onset_above_band_gap_eV": 0.53, "onset_of_direct_absorption_at_10_per_μm_eV": 2.56, "direct_absorption_at_589_nm_per_μm": 2.6, "efficiency_of_an_ideal_solar_cell_0.5_μm_thick_by_direct_absorption_percent": 19.0}, "ground_state": {"method": "r²SCAN+rVV10", "program": "our DFT code", "energy_above_hull_meV_per_atom": 0, "magnetic_order_without_4f_moments": "none"}, "notes_on_the_results": {"notes": ["Every transition is moved up by 0.36 eV, which makes the least direct gap 1.44 eV, as in HSE06. The band gap in HSE06 is 1.40 eV, and without phonons nothing is absorbed between the two.", "The transition across r²SCAN+rVV10's least direct gap, at a point near k = (0, 0, 0.03), is forbidden or nearly so: its Kane energy 2|p|²/m is under 0.01 eV. The first transition at that point whose mean Kane energy is 1 eV or more lies 0.55 eV higher.", "Direct absorption that is under 1 per μm, but can still matter in a thick piece, begins at the least direct gap of 1.44 eV.", "Some polarisation reaches 1 per μm at 1.82 eV, and at 2.09 eV all of them do, a spread of 0.28 eV. By axis, it is first reached at 2.09 eV along a, 2.05 eV along b and 1.82 eV along c.", "Up to 8 eV, the mean ε₂, smoothed by 0.1 eV, has peaks of 14 at 2.8 eV and 13 at 3.5 eV.", "Light of 589 nm lies above the direct gap, so the index there is the real part of a complex one, which we haven't tested and which can change fast with the wavelength. The mean index rises by 1.2470 from 656 to 486 nm, for an Abbe number of 2.2, which doesn't count, since the crystal absorbs at or near those wavelengths.", "Sunlight (AM1.5G) offers 32.8 mA/cm² above the band gap of 1.40 eV, of which a film 500 nm thick on a mirror, with no reflection at its front, absorbs 19.0. With only the radiative loss of a perfect absorber with that gap, a film's efficiency would be 19.0%.", "Spin–orbit coupling, which is left out, narrows the least direct gap by an estimated 0.07 eV, and may move the onsets by as much."]}, "run_times": {"this_property": ["Our DFT code, HSE06 single point with band energies (8 atoms, 64 k-points, bands at 3 k-points): 4.9 min on 16 vCPUs (Intel Xeon).", "Our DFT code, r²SCAN+rVV10 single point with independent-particle optics (8 atoms, 64 k-points, 113 bands, k·p interpolation between the k-points): 1.7 min on 4 vCPUs (Intel Xeon).", "Our DFT code, r²SCAN+rVV10 single point with independent-particle optics (8 atoms, 64 k-points, 1 k-point for the optics, 24 empty bands): 53 s on 4 vCPUs (Intel Xeon).", "Together these used 89 vCPU-minutes."]}}